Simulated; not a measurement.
{"formula": "La2IrGa3", "space_group": "Fmmm", "property": "relaxed structure and formation energy", "method": {"name": "r²SCAN", "program": "dft", "known_error": "On alloys and other crystals with few anions or none in our tests, it missed measured formation enthalpies by 0.05 eV per atom and volumes by 1.5% on average. Its competing phases and elements may have used any of our builds. Put on one zero, their energies agreed within 0.13 meV per atom in nine of ten, but about one magnetic run in fifty ended in another state."}, "notes": ["A learned potential took the relaxation's first steps, and DFT finished it. No distortion of lower symmetry was looked for, except any that an order of spins or orbitals brings, so the crystal may be unstable against one.", "The values with spin–orbit coupling rest on a further run, with no atom moved. All the others leave it out.", "The hull is built from a list of measured and predicted phases of these elements, in the same method. Most of those were relaxed by a learned potential and then loosely by DFT, which in a few left the potential's cell as it was.", "In our tests the cohesive energies of 22 transition metals missed by 0.4 eV per atom on average, and a compound carries its elements' errors in proportion.", "The states at the Fermi level are averaged over about 0.1 eV.", "A label such as La1 counts that element's sites, in the structure's order.", "The formation energy is relative to double hcp La, fcc Ir and α-Ga.", "Our list of phases has no other structure of this formula, so none was compared."], "values": {"formation_energy_eV_per_atom": -0.774, "energy_above_hull_meV_per_atom": 62, "cohesive_energy_eV_per_atom": 4.69, "band_gap_eV": 0.0, "states_at_fermi_level_per_eV_per_atom": 0.66, "unenhanced_sommerfeld_coefficient_mJ_per_K2_per_mol_of_atoms": 1.55, "density_g_per_cm3": 8.08, "volume_Å3_per_atom": 23.26, "magnetic_order": "none", "formation_energy_with_spin_orbit_eV_per_atom": -0.773, "band_gap_with_spin_orbit_eV": 0.0, "states_at_fermi_level_with_spin_orbit_per_eV_per_atom": 0.64, "dimensions_of_bonding": 3, "is_polar": false, "nearest_neighbours_Å": {"Ir–Ga": 2.51, "La–Ir": 3.13, "La–Ga": 3.21}, "neighbours": {"La1": "8 Ga (4 at 3.26 and 4 at 3.28 Å) and 4 Ir at 3.32 Å", "La2": "2 Ir at 3.13 Å, 10 Ga (4 at 3.21, 4 at 3.40 and 2 at 3.43 Å) and 1 La at 3.89 Å", "Ir": "3 Ga at 2.51 Å and 6 La (2 at 3.13 and 4 at 3.32 Å)", "Ga1": "1 Ir at 2.51 Å, 2 Ga at 2.52 Å and 6 La (4 at 3.28 and 2 at 3.43 Å)", "Ga2": "1 Ir at 2.51 Å, 2 Ga at 2.52 and 2.54 Å and 6 La (2 at 3.21, 2 at 3.26 and 2 at 3.40 Å)"}, "lowest_mixture_of_other_formulas": [{"formula": "LaGa2", "space_group": "P6/mmm", "share_of_atoms": 0.5, "formation_energy_eV_per_atom": -0.819, "structure_is_from": "the Materials Project"}, {"formula": "LaIrGa", "space_group": "Pnma", "share_of_atoms": 0.5, "formation_energy_eV_per_atom": -0.853, "structure_is_by_analogy": true}], "energy_above_that_mixture_meV_per_atom": 62}, "structure": {"cell": {"a": 8.469, "b": 8.778, "c": 15.019}, "sites": [["La", "8f", 0.25, 0.25, 0.25], ["La", "8g", 0.2298, 0, 0], ["Ir", "8i", 0, 0, 0.1632], ["Ga", "8i", 0, 0, 0.3303], ["Ga", "16m", 0, 0.2471, 0.4153]], "relaxed_in": "r²SCAN", "before_relaxation": {"source": "a calculated one from the Alexandria database", "space_group": "Fmmm", "cell": {"a": 8.106, "b": 8.983, "c": 15.309}, "sites": [["La", "8f", 0.25, 0.25, 0.25], ["La", "8g", 0.2338, 0, 0], ["Ir", "8i", 0, 0, 0.1625], ["Ga", "8i", 0, 0, 0.3296], ["Ga", "16m", 0, 0.2491, 0.4153]]}}, "notes_on_the_results": {"notes": ["No lower state came from starting with parallel spins."]}, "run_times": {"relaxation_and_ground_state": ["The learned potential PET-MAD, first guess at the structure, which DFT may not use (12 atoms): 15 s on 4 vCPUs (AMD EPYC).", "r²SCAN single point, 4 runs (12 atoms): from 18 s (128 k-points, light settings) to 42 s (128 k-points, spin-polarised, light settings) on 4 vCPUs (Intel Xeon), summing to 2.3 min.", "r²SCAN single point (12 atoms, 360 k-points): 20 s on 16 vCPUs (Intel Xeon).", "r²SCAN relaxation (12 atoms, 147 k-points, 6 steps): 28 s on 16 vCPUs (Intel Xeon).", "r²SCAN single point with band energies (12 atoms, 189 k-points, bands at 160 k-points): 23 s on 16 vCPUs (Intel Xeon).", "r²SCAN single point with density of states (12 atoms, 75 k-points, 600-point k-mesh for the density of states): 18 s on 16 vCPUs (Intel Xeon).", "r²SCAN+SOC single point with density of states (12 atoms, 75 k-points, 600-point k-mesh for the density of states): 54 s on 16 vCPUs (Intel Xeon).", "Together these used 48 vCPU-minutes."]}}